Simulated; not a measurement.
{"formula": "Fe2Ga3", "space_group": "P-3m1", "property": "surface energy and work function", "of": {"face": "(0 0 0 1)", "termination": "Ga, with Fe at 1.39 Å beneath it as cut"}, "method": {"name": "r²SCAN on a slab", "program": "dft", "known_error": "In our r²SCAN tests on four faces of Fe and Ni, work functions were 0.25 to 1.0 eV too low, and Fe's mean surface energy matched measurement; other magnets' are untested."}, "notes": ["The slab was started in the crystal's magnetic order, and no other was tried at the face.", "The surface stress is rough: in our test on one face of a metal, it went from 0.8 to 1.9 N/m with the mesh and the thickness.", "The moments are sizes, for each element's outermost atoms, however deep those lie. Each is within a sphere whose radius is about 0.4 of its atom's shortest bond, so a change in that bond at the face changes the value by that alone.", "The cut breaks 20.1 Ga–Ga (2.65 Å) and 13.4 Fe–Ga (2.52 Å) bonds per nm², for the two new faces together.", "The slab is bare and stoichiometric. A learned potential (PET-OMat) chose its cut and starting positions, from which r²SCAN relaxed it. A reconstruction may have been missed, and no other thickness was tried.", "The remaining notes are on the crystal's structure and ground state.", "r²SCAN puts the magnetic metals Cr, Fe and Co too low in energy beside many of their compounds, so one that has been made can seem unstable, most of all where that element is among its competing phases.", "r²SCAN can give a metal moments that are too large, or that the real one lacks, and can choose the wrong order."], "caution": "Some of these results are doubtful; see the notes after them.", "structure": {"cell": {"a": 4.147, "c": 4.938}, "sites": [["Fe", "2d", "1/3", "2/3", 0.1043], ["Ga", "1a", 0, 0, 0], ["Ga", "2d", "1/3", "2/3", 0.6142]], "relaxed_in": "r²SCAN", "starting_structure": "a calculated one from the Alexandria database", "slab": {"atoms": 40, "thickness_A": 19.8, "surface_cell": {"a": 4.15, "b": 7.18, "gamma": 90.0}}}, "values": {"surface_energy_J_per_m2": 1.53, "work_function_eV": 4.48, "tensile_surface_stress_averaged_over_directions_N_per_m": 1.8, "outer_atoms_move_out_from_slab_middle_A": {"Ga": 0.06}, "moment_within_spheres_of_topmost_atoms_μB": {"Fe": 2.67}, "their_moment_within_spheres_in_the_crystal_μB": {"Fe": 2.44}}, "ground_state": {"method": "r²SCAN", "program": "dft", "energy_above_hull_meV_per_atom": 9, "magnetic_order": "antiferromagnetic", "kind_of_order_is_decided_in_this_method": false}, "notes_on_the_results": {"notes": ["Relaxing forms new Ga–Ga bonds of 2.57 Å in place of severed ones, and doubles the face's cell.", "It moves Ga atoms by up to 2.1 Å, so the values are of a face that has rearranged, and may no longer end as it was cut.", "The remaining notes are on the crystal's structure and ground state.", "The magnetic order is undecided, since the lowest states are too close to rank with confidence."]}, "run_times": {"this_property": ["The learned potential PET-OMat, first guess at the structure, which DFT may not use (10 atoms): 6 s on 4 vCPUs (AMD EPYC).", "The learned potential PET-OMat, screening and relaxations of candidate slabs, 3 runs (at most 96 atoms): from 70 s (1 face) to 6.3 min (12 faces) on 16 vCPUs (AMD EPYC), summing to 8.9 min.", "r²SCAN relaxation in a fixed cell, 4 runs (spin-polarised, cell with vacuum): from 6 s (30 atoms, 36 k-points, 5 steps) to 14 s (40 atoms, 54 k-points, 7 steps) on one H100 GPU, summing to 33 s.", "r²SCAN single point, 3 runs (spin-polarised, cell with vacuum): from 1.8 min (50 atoms, 48 k-points) to 4.0 min (40 atoms, 112 k-points) on 16 vCPUs, summing to 8.2 min.", "r²SCAN single point, 2 runs (10 atoms, spin-polarised): 1.7 min (1,536 k-points) and 2.0 min (1,596 k-points) on 4 vCPUs (Intel Xeon 6975P-C).", "r²SCAN single point, 2 runs (spin-polarised): 5 s (20 atoms, 784 k-points) and 7 s (30 atoms, 84 k-points, cell with vacuum) on one H100 GPU.", "Together these used 4.8 vCPU-hours and 45 s of an H100.", "These runs were for 4 cuts of its faces together."]}}